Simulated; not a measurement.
{"material": "Ag(111) on SrHfO₃(001) (orthorhombic perovskite structure)", "family": "metal films on oxides and halides", "design": {"metal": "Ag(111)", "substrate": "SrHfO3(001)"}, "interface": "Ag(111) on SrHfO₃(001) (orthorhombic perovskite structure)", "metal_structure": "fcc", "model": "A clean film on a clean face, at 0 K. It is strained to a common cell with at least six of its atoms to a layer, and never to a smaller one or a multiple of that, even where the two lattices match, so it usually meets the face at many different sites. The work of adhesion is the work to part them, or twice the metal's surface energy if that is less. The contact angle follows from it by the Young–Dupré equation.", "method": "r²SCAN+rVV10 with PAW at 450 eV, in the DFT code. The learned potential PET-MAD searched for the face's reconstruction and the film's placing, and DFT relaxed the lowest that it found, with the ceramic's lower half held and the film's outer layers rigid. There is no dipole correction. Each material's crystal and surface energy, and an insulator's band edges, were calculated once beforehand, and aren't among this design's timed runs.", "check_against_measurements": {"summary": "The work of adhesion was compared with published wetting, mostly read at second hand (Harding 1970, Ogino 1973, Li 1992, Gladkikh 2015, and others). Nearly all is of liquid drops, whose works were divided by 0.78, the median ratio of the liquids' measured tensions to the calculated surface energies. On 46 pairs, changes were 0.73 J/m² off, against 0.84 for predicting none, but changes of substrate alone were no better than predicting none, and Fe, Co and Ni on silica came out about 1 J/m² too low. So the least change is supported only for a change of metal. A single contact angle, fitted to all pairs, does better, at 0.60. Pairs that reacted in the laboratory were left out, though some are allowed here, such as Ti on MgO. The angle was not scored, and the height and the barrier are unchecked. Three pairs that were found later, on Y₂O₃ and BaTiO₃, were missed by 0.4 to 0.6 J/m², and leave those figures nearly as they are. Only 16 of the listed crystals were compared, so the rest are unchecked, as are films of Sb, Bi and compounds.", "properties": {"work of adhesion": {"bar": "missed, with an error in a change of 0.73 J/m² where at most 0.45 was allowed, and 73% of signs right where 80% were needed", "least_change_taken_as_resolved": "0.8 J/m²"}}, "failed": {"a work of adhesion's change between two substrates": "an error in a change of 0.68 J/m², against a bar of 0.45 and 0.60 for predicting no change"}}, "work_of_adhesion_J_per_m2": 0.84, "work_to_part_J_per_m2": 0.84, "work_to_part_before_sides_relax_J_per_m2": 0.93, "work_to_part_by_PET_MAD_J_per_m2": 0.48, "given_back_as_sides_relax_J_per_m2": {"film": 0.02, "ceramic": 0.07}, "contact_angle_degrees": 109, "metal_surface_energy_J_per_m2": 1.24, "ceramic_surface_energy_mean_of_both_faces_J_per_m2": 1.63, "first_layer_above_highest_ceramic_atom_angstrom": 2.15, "first_layer_to_nearest_ceramic_atom": {"Ag–O": {"least_angstrom": 2.26, "mean_angstrom": 2.9, "film_atoms": 20, "film_atoms_near_the_least": 6, "near_means_within_angstrom": 0.35}, "Ag–Sr": {"least_angstrom": 3.18, "mean_angstrom": 3.66, "film_atoms": 20, "film_atoms_near_the_least": 9, "near_means_within_angstrom": 0.35}, "Ag–Hf": {"least_angstrom": 3.28, "mean_angstrom": 3.79, "film_atoms": 20, "film_atoms_near_the_least": 6, "near_means_within_angstrom": 0.35}}, "in_the_top_angstrom_of_a_cell_of_the_bare_face": "4 O, 2 Sr and 2 Hf", "area_angstrom2": 141.2, "film_principal_strains": [0.0003, -0.0189], "angle_as_laid_between_film_shortest_in_plane_bond_and_face_shortest_repeat_degrees": 25.1, "k_mesh": [3, 2, 1], "electron_barrier_with_HSE06_edges_eV": 2.22, "ceramic_HSE06_gap_on_its_mesh_eV": 5.88, "barrier_range_over_the_middle_atoms_eV": 0.28, "barrier_definition": "The bulk's HSE06 conduction edge, lined up on the electrostatic potential at the slab's middle atoms, less the slab's r²SCAN+rVV10 Fermi level. The range is the span of those atoms' line-ups. That span is between single sites of a thin, relaxed slab, and isn't the mean's error. In 173 test designs the innermost atoms alone moved the mean by at most about 0.25 eV.", "bulk_HSE06_and_r2SCAN_edges_seconds_on_16_CPUs": 79, "crystals": ["SrHfO₃ is indexed in Pnma, with a = 5.781 Å, b = 8.139 Å, c = 5.754 Å, as DFT relaxed it. It started from the Materials Project's entry mp-3378, which PET-MAD relaxed first."], "structure_relaxed_by_PET_MAD": {"cell_angstrom": [[5.781, 8.139, 0.0], [-11.562, 8.139, 0.0], [0.0, 0.0, 30.945]], "elements": ["O", "O", "O", "O", "O", "O", "O", "O", "O", "Sr", "Sr", "Sr", "Hf", "Hf", "Hf", "Hf", "Hf", "Hf", "Sr", "Sr", "Sr", "O", "O", "O", "O", "O", "O", "O", "O", "O", "O", "O", "O", "O", "O", "O", "O", "O", "O", "Sr", "Sr", "Sr", "Hf", "Hf", "Hf", "Hf", "Hf", "Hf", "Sr", "Sr", "Sr", "O", "O", "O", "O", "O", "O", "O", "O", "O", "O", "O", "O", "O", "O", "O", "O", "O", "O", "Sr", "Sr", "Sr", "Hf", "Hf", "Hf", "Hf", "Hf", "Hf", "Sr", "Sr", "Sr", "O", "O", "O", "O", "O", "O", "O", "O", "O", "O", "O", "O", "O", "O", "O", "O", "O", "O", "Sr", "Sr", "Sr", "Hf", "Hf", "Hf", "Hf", "Hf", "Hf", "Sr", "Sr", "Sr", "O", "O", "O", "O", "O", "O", "O", "O", "O", "Ag", "Ag", "Ag", "Ag", "Ag", "Ag", "Ag", "Ag", "Ag", "Ag", "Ag", "Ag", "Ag", "Ag", "Ag", "Ag", "Ag", "Ag", "Ag", "Ag", "Ag", "Ag", "Ag", "Ag", "Ag", "Ag", "Ag", "Ag", "Ag", "Ag", "Ag", "Ag", "Ag", "Ag", "Ag", "Ag", "Ag", "Ag", "Ag", "Ag", "Ag", "Ag", "Ag", "Ag", "Ag", "Ag", "Ag", "Ag", "Ag", "Ag", "Ag", "Ag", "Ag", "Ag", "Ag", "Ag", "Ag", "Ag", "Ag", "Ag", "Ag", "Ag", "Ag", "Ag", "Ag", "Ag", "Ag", "Ag", "Ag", "Ag", "Ag", "Ag", "Ag", "Ag", "Ag", "Ag", "Ag", "Ag", "Ag", "Ag"], "positions_angstrom": [[-7.68, 8.093, 5.5], [3.882, 8.093, 5.5], [-1.899, 8.093, 5.5], [-1.899, 12.255, 5.5], [-7.68, 12.255, 5.5], [-1.899, 4.115, 5.5], [0.201, 10.174, 6.038], [-5.58, 10.174, 6.038], [0.201, 2.034, 6.038], [-3.05, 14.244, 6.349], [2.731, 6.104, 6.349], [-3.05, 6.104, 6.349], [-6.023, 8.187, 6.476], [5.54, 8.187, 6.476], [-0.242, 8.187, 6.476], [-6.023, 12.161, 6.476], [-0.242, 4.021, 6.476], [-0.242, 12.161, 6.476], [-3.032, 10.174, 6.189], [-8.813, 10.174, 6.189], [2.749, 10.174, 6.189], [-5.636, 14.243, 6.472], [0.145, 6.104, 6.472], [-5.636, 6.104, 6.472], [-4.126, 12.039, 7.608], [1.655, 3.899, 7.608], [-4.126, 3.899, 7.608], [-4.126, 8.309, 7.608], [-9.907, 8.309, 7.608], [1.655, 8.309, 7.608], [-1.138, 8.389, 8.194], [-6.919, 8.389, 8.194], [4.643, 8.389, 8.194], [-1.138, 11.958, 8.194], [-6.919, 11.958, 8.194], [-1.138, 3.819, 8.194], [-8.516, 6.104, 8.876], [3.046, 6.104, 8.876], [-2.735, 6.104, 8.876], [-5.62, 10.174, 9.342], [0.161, 2.034, 9.342], [0.161, 10.174, 9.342], [-2.946, 8.123, 9.261], [-8.727, 8.123, 9.261], [2.835, 8.123, 9.261], [-2.946, 12.225, 9.261], [2.835, 4.086, 9.261], [-2.946, 4.086, 9.261], [-5.932, 6.104, 9.324], [-5.932, 14.243, 9.324], [-0.151, 6.104, 9.324], [-2.992, 10.174, 9.632], [-8.772, 10.174, 9.632], [2.79, 10.174, 9.632], [-4.524, 12.51, 10.546], [1.257, 4.371, 10.546], [-4.524, 4.371, 10.546], [-10.305, 7.838, 10.546], [1.257, 7.838, 10.546], [-4.524, 7.838, 10.546], [-7.428, 7.87, 10.972], [4.133, 7.877, 10.971], [-1.644, 7.871, 10.965], [-1.649, 12.478, 10.972], [-7.432, 12.473, 10.973], [-1.652, 4.333, 10.976], [-0.078, 10.179, 11.872], [-5.858, 10.175, 11.871], [-0.063, 2.039, 11.864], [-3.046, 14.245, 12.155], [2.734, 6.108, 12.142], [-3.041, 6.111, 12.152], [-5.821, 8.125, 12.214], [5.739, 8.129, 12.213], [-0.039, 8.126, 12.208], [-5.825, 12.225, 12.212], [-0.044, 4.088, 12.216], [-0.043, 12.231, 12.212], [-2.756, 10.183, 12.13], [-8.546, 10.176, 12.131], [-2.751, 2.048, 12.124], [-5.635, 14.247, 12.567], [0.148, 6.106, 12.572], [-5.623, 6.106, 12.578], [-4.026, 11.984, 13.325], [1.762, 3.853, 13.314], [-4.035, 3.824, 13.336], [-4.003, 8.364, 13.29], [-9.798, 8.357, 13.315], [1.787, 8.37, 13.282], [-1.171, 8.291, 13.908], [-6.953, 8.291, 13.923], [4.628, 8.308, 13.93], [-1.179, 12.07, 13.918], [-6.946, 12.063, 13.926], [-1.173, 3.911, 13.927], [-8.549, 6.103, 14.847], [3.05, 6.117, 14.846], [-2.764, 6.101, 14.843], [-5.883, 10.18, 15.276], [-0.089, 2.047, 15.298], [-0.094, 10.184, 15.234], [-3.043, 8.172, 14.988], [-8.822, 8.171, 15.003], [2.737, 8.175, 14.985], [-3.046, 12.177, 15.013], [2.738, 4.055, 14.999], [-3.052, 4.037, 15.019], [-5.93, 6.1, 15.122], [-5.908, 14.248, 15.097], [-0.159, 6.111, 15.112], [-2.699, 10.173, 15.296], [-8.507, 10.183, 15.298], [-2.704, 2.033, 15.333], [-4.698, 12.272, 16.1], [1.105, 4.185, 16.094], [-4.696, 4.143, 16.115], [-10.464, 8.065, 16.097], [1.052, 8.077, 15.987], [-4.716, 8.086, 16.019], [1.62, 16.483, 18.244], [-1.261, 12.42, 18.234], [-3.854, 11.208, 18.269], [-0.721, 18.102, 18.457], [-1.005, 15.279, 18.296], [-3.53, 14.057, 18.224], [-6.181, 12.801, 18.221], [-2.951, 19.757, 18.307], [-3.267, 16.922, 18.287], [-5.868, 15.704, 18.22], [-8.411, 14.481, 18.218], [-5.261, 21.363, 18.272], [-5.583, 18.542, 18.508], [-8.138, 17.342, 18.29], [-10.761, 16.104, 18.237], [3.967, 14.874, 18.254], [-7.832, 20.188, 18.286], [1.09, 10.827, 18.348], [-1.555, 9.569, 18.314], [1.375, 13.627, 18.261], [3.287, 16.379, 20.68], [0.404, 12.327, 20.7], [-2.194, 11.101, 20.683], [1.01, 18.012, 20.684], [0.7, 15.162, 20.651], [-1.91, 13.934, 20.689], [-4.504, 12.732, 20.659], [-1.313, 19.671, 20.735], [-1.623, 16.769, 20.754], [-4.222, 15.565, 20.66], [-6.801, 14.361, 20.642], [-3.632, 21.29, 20.673], [-3.899, 18.425, 20.733], [-6.534, 17.179, 20.748], [-9.138, 15.981, 20.657], [-5.936, 22.914, 20.637], [-6.234, 20.087, 20.757], [-8.833, 18.835, 20.699], [0.125, 9.467, 20.673], [3.001, 13.544, 20.682], [-0.834, 8.14, 23.092], [2.057, 12.21, 23.092], [-0.545, 10.989, 23.092], [-3.146, 9.768, 23.092], [2.346, 15.058, 23.092], [-0.256, 13.837, 23.092], [-2.857, 12.616, 23.092], [-5.459, 11.396, 23.092], [0.033, 16.686, 23.092], [-2.568, 15.465, 23.092], [-5.17, 14.244, 23.092], [-7.771, 13.023, 23.092], [-2.279, 18.314, 23.092], [-4.881, 17.093, 23.092], [-7.482, 15.872, 23.092], [-10.084, 14.651, 23.092], [-4.592, 19.942, 23.092], [-7.193, 18.721, 23.092], [-9.795, 17.5, 23.092], [-6.904, 21.57, 23.092], [1.671, 16.55, 25.445], [-1.219, 12.481, 25.445], [-3.821, 11.26, 25.445], [-0.641, 18.178, 25.445], [-0.93, 15.33, 25.445], [-3.532, 14.109, 25.445], [-6.133, 12.888, 25.445], [-2.954, 19.806, 25.445], [-3.243, 16.957, 25.445], [-5.844, 15.736, 25.445], [-8.446, 14.516, 25.445], [-5.266, 21.434, 25.445], [-5.555, 18.585, 25.445], [-8.157, 17.364, 25.445], [-10.758, 16.144, 25.445], [3.984, 14.923, 25.445], [-7.868, 20.213, 25.445], [1.093, 10.853, 25.445], [-1.508, 9.632, 25.445], [1.382, 13.702, 25.445]]}, "structure_relaxed_by_DFT": {"cell_angstrom": [[5.781, 8.139, 0.0], [-11.562, 8.139, 0.0], [0.0, 0.0, 30.945]], "elements": ["O", "O", "O", "O", "O", "O", "O", "O", "O", "Sr", "Sr", "Sr", "Hf", "Hf", "Hf", "Hf", "Hf", "Hf", "Sr", "Sr", "Sr", "O", "O", "O", "O", "O", "O", "O", "O", "O", "O", "O", "O", "O", "O", "O", "O", "O", "O", "Sr", "Sr", "Sr", "Hf", "Hf", "Hf", "Hf", "Hf", "Hf", "Sr", "Sr", "Sr", "O", "O", "O", "O", "O", "O", "O", "O", "O", "O", "O", "O", "O", "O", "O", "O", "O", "O", "Sr", "Sr", "Sr", "Hf", "Hf", "Hf", "Hf", "Hf", "Hf", "Sr", "Sr", "Sr", "O", "O", "O", "O", "O", "O", "O", "O", "O", "O", "O", "O", "O", "O", "O", "O", "O", "O", "Sr", "Sr", "Sr", "Hf", "Hf", "Hf", "Hf", "Hf", "Hf", "Sr", "Sr", "Sr", "O", "O", "O", "O", "O", "O", "O", "O", "O", "Ag", "Ag", "Ag", "Ag", "Ag", "Ag", "Ag", "Ag", "Ag", "Ag", "Ag", "Ag", "Ag", "Ag", "Ag", "Ag", "Ag", "Ag", "Ag", "Ag", "Ag", "Ag", "Ag", "Ag", "Ag", "Ag", "Ag", "Ag", "Ag", "Ag", "Ag", "Ag", "Ag", "Ag", "Ag", "Ag", "Ag", "Ag", "Ag", "Ag", "Ag", "Ag", "Ag", "Ag", "Ag", "Ag", "Ag", "Ag", "Ag", "Ag", "Ag", "Ag", "Ag", "Ag", "Ag", "Ag", "Ag", "Ag", "Ag", "Ag", "Ag", "Ag", "Ag", "Ag", "Ag", "Ag", "Ag", "Ag", "Ag", "Ag", "Ag", "Ag", "Ag", "Ag", "Ag", "Ag", "Ag", "Ag", "Ag", "Ag"], "positions_angstrom": [[-7.68, 8.093, 5.5], [3.882, 8.093, 5.5], [-1.899, 8.093, 5.5], [-1.899, 12.255, 5.5], [-7.68, 12.255, 5.5], [-1.899, 4.115, 5.5], [0.201, 10.174, 6.038], [-5.58, 10.174, 6.038], [0.201, 2.034, 6.038], [-3.05, 14.244, 6.349], [2.731, 6.104, 6.349], [-3.05, 6.104, 6.349], [-6.023, 8.187, 6.476], [5.54, 8.187, 6.476], [-0.242, 8.187, 6.476], [-6.023, 12.161, 6.476], [-0.242, 4.021, 6.476], [-0.242, 12.161, 6.476], [-3.032, 10.174, 6.189], [-8.813, 10.174, 6.189], [2.749, 10.174, 6.189], [-5.636, 14.243, 6.472], [0.145, 6.104, 6.472], [-5.636, 6.104, 6.472], [-4.126, 12.039, 7.608], [1.655, 3.899, 7.608], [-4.126, 3.899, 7.608], [-4.126, 8.309, 7.608], [-9.907, 8.309, 7.608], [1.655, 8.309, 7.608], [-1.138, 8.389, 8.194], [-6.919, 8.389, 8.194], [4.643, 8.389, 8.194], [-1.138, 11.958, 8.194], [-6.919, 11.958, 8.194], [-1.138, 3.819, 8.194], [-8.516, 6.104, 8.876], [3.046, 6.104, 8.876], [-2.735, 6.104, 8.876], [-5.62, 10.174, 9.342], [0.161, 2.034, 9.342], [0.161, 10.174, 9.342], [-2.946, 8.123, 9.261], [-8.727, 8.123, 9.261], [2.835, 8.123, 9.261], [-2.946, 12.225, 9.261], [2.835, 4.086, 9.261], [-2.946, 4.086, 9.261], [-5.932, 6.104, 9.324], [-5.932, 14.243, 9.324], [-0.151, 6.104, 9.324], [-2.992, 10.174, 9.632], [-8.772, 10.174, 9.632], [2.79, 10.174, 9.632], [-4.524, 12.51, 10.546], [1.257, 4.371, 10.546], [-4.524, 4.371, 10.546], [-10.305, 7.838, 10.546], [1.257, 7.838, 10.546], [-4.524, 7.838, 10.546], [-7.428, 7.866, 10.952], [4.134, 7.872, 10.95], [-1.644, 7.87, 10.946], [-1.647, 12.482, 10.953], [-7.43, 12.478, 10.953], [-1.65, 4.339, 10.953], [-0.081, 10.178, 11.856], [-5.866, 10.174, 11.856], [-0.071, 2.038, 11.85], [-3.046, 14.242, 12.157], [2.735, 6.107, 12.147], [-3.04, 6.108, 12.159], [-5.823, 8.124, 12.207], [5.737, 8.126, 12.204], [-0.038, 8.126, 12.2], [-5.825, 12.224, 12.207], [-0.043, 4.087, 12.208], [-0.041, 12.229, 12.207], [-2.741, 10.18, 12.141], [-8.531, 10.175, 12.145], [-2.737, 2.049, 12.141], [-5.646, 14.245, 12.554], [0.133, 6.106, 12.558], [-5.635, 6.106, 12.566], [-4.037, 11.977, 13.319], [1.755, 3.857, 13.296], [-4.041, 3.828, 13.329], [-4.018, 8.373, 13.285], [-9.81, 8.361, 13.298], [1.775, 8.372, 13.273], [-1.195, 8.297, 13.879], [-6.973, 8.291, 13.897], [4.605, 8.309, 13.899], [-1.197, 12.063, 13.893], [-6.963, 12.063, 13.902], [-1.197, 3.906, 13.895], [-8.568, 6.102, 14.834], [3.036, 6.114, 14.842], [-2.781, 6.104, 14.836], [-5.901, 10.182, 15.246], [-0.104, 2.04, 15.264], [-0.106, 10.18, 15.215], [-3.062, 8.172, 14.984], [-8.844, 8.167, 14.989], [2.721, 8.168, 14.98], [-3.059, 12.179, 15.009], [2.717, 4.056, 14.991], [-3.065, 4.041, 15.02], [-5.949, 6.101, 15.101], [-5.928, 14.241, 15.082], [-0.186, 6.108, 15.084], [-2.708, 10.172, 15.3], [-8.527, 10.181, 15.268], [-2.723, 2.03, 15.323], [-4.716, 12.268, 16.072], [1.059, 4.179, 16.032], [-4.726, 4.146, 16.07], [-10.499, 8.064, 16.048], [1.015, 8.072, 15.936], [-4.75, 8.087, 15.978], [1.631, 16.463, 18.192], [-1.27, 12.41, 18.198], [-3.852, 11.185, 18.204], [-0.702, 18.088, 18.381], [-1.0, 15.253, 18.246], [-3.538, 14.041, 18.205], [-6.172, 12.801, 18.187], [-2.938, 19.745, 18.226], [-3.254, 16.905, 18.206], [-5.863, 15.697, 18.168], [-8.416, 14.472, 18.152], [-5.257, 21.347, 18.21], [-5.57, 18.531, 18.416], [-8.145, 17.329, 18.192], [-10.765, 16.091, 18.187], [3.961, 14.855, 18.186], [-7.842, 20.17, 18.235], [1.079, 10.804, 18.281], [-1.554, 9.557, 18.244], [1.373, 13.61, 18.206], [3.288, 16.364, 20.575], [0.403, 12.318, 20.596], [-2.194, 11.087, 20.581], [1.013, 18.002, 20.583], [0.698, 15.147, 20.56], [-1.909, 13.923, 20.601], [-4.506, 12.72, 20.57], [-1.314, 19.66, 20.622], [-1.625, 16.762, 20.636], [-4.223, 15.559, 20.564], [-6.799, 14.353, 20.551], [-3.632, 21.278, 20.571], [-3.896, 18.416, 20.612], [-6.535, 17.176, 20.625], [-9.134, 15.97, 20.554], [-5.934, 22.899, 20.544], [-6.232, 20.075, 20.639], [-8.831, 18.822, 20.587], [0.128, 9.458, 20.576], [3.002, 13.531, 20.586], [-0.827, 8.142, 22.94], [2.063, 12.212, 22.94], [-0.538, 10.991, 22.94], [-3.14, 9.77, 22.94], [2.352, 15.061, 22.94], [-0.249, 13.84, 22.94], [-2.851, 12.619, 22.94], [-5.452, 11.398, 22.94], [0.04, 16.688, 22.94], [-2.562, 15.468, 22.94], [-5.163, 14.247, 22.94], [-7.765, 13.026, 22.94], [-2.273, 18.316, 22.94], [-4.874, 17.095, 22.94], [-7.476, 15.874, 22.94], [-10.077, 14.654, 22.94], [-4.585, 19.944, 22.94], [-7.186, 18.723, 22.94], [-9.788, 17.502, 22.94], [-6.897, 21.572, 22.94], [1.678, 16.553, 25.293], [-1.213, 12.483, 25.293], [-3.814, 11.262, 25.293], [-0.635, 18.181, 25.293], [-0.924, 15.332, 25.293], [-3.525, 14.111, 25.293], [-6.127, 12.89, 25.293], [-2.947, 19.808, 25.293], [-3.236, 16.96, 25.293], [-5.838, 15.739, 25.293], [-8.439, 14.518, 25.293], [-5.26, 21.436, 25.293], [-5.548, 18.588, 25.293], [-8.15, 17.367, 25.293], [-10.751, 16.146, 25.293], [3.99, 14.925, 25.293], [-7.861, 20.215, 25.293], [1.1, 10.855, 25.293], [-1.502, 9.634, 25.293], [1.389, 13.704, 25.293]]}, "run_times": ["search of a film's placings with PET-MAD (200 atoms): 129 s on 16 vCPUs (AMD EPYC).", "r²SCAN+rVV10 relaxation of a slab, 5 runs (80 to 200 atoms): 254 to 979 s each on 16 vCPUs (AMD EPYC, Intel Xeon).", "r²SCAN+rVV10 levels of a slab (200 atoms): 502 s on 16 vCPUs (AMD EPYC)."]}